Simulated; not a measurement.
{"formula": "Y3Rh4Sn", "space_group": "R-3m", "property": "optical response and colour of a metal", "method": {"name": "r²SCAN", "program": "dft", "known_error": "In our tests on 21 metals, its reflectance near 633 nm missed the measured one by 4 percentage points in the median, but by 19 to 28 in copper, TiN and AuAl₂, and in an earlier test by 38 in VN."}, "notes": ["The spectrum is that of independent particles, without local fields or spin–orbit coupling. The free electrons' damping isn't calculated, but taken as 0.1 eV. The transitions between bands are smeared by 0.1 eV, and their lifetimes, which would smooth peaks and dips, are left out.", "A reflectance is a flat surface's at normal incidence, and the colour is that of its mirror reflection in daylight. They and ε are means over polarisations. The film is free-standing and has that mean ε, and the sunlight is AM1.5G. The sphere is far smaller than the wavelength, and a value for a range is a mean over photon energy.", "These are the figures of the magnetic order that is given, and can change much with that order. The plasma energy and colour can be far off if the moments are false.", "The lowest plasmon is taken as the first energy at which ε₁ rises through zero with an ε₂ under 2, or under 5 if that zero is sharp. The strongest peak of energy loss can lie far higher. Over 8 eV ε₁ often grazes zero, so the plasmon can be many eV wide, and another zero could have counted. Its energy hasn't been tested against measurement."], "caution": "The crystal's structure or ground state is in some doubt; see the notes after the results.", "structure": {"cell": {"a": 4.756, "c": 23.301}, "sites": [["Y", "3a", 0, 0, 0], ["Y", "6c", 0, 0, 0.2457], ["Rh", "6c", 0, 0, 0.1251], ["Rh", "6c", 0, 0, 0.3774], ["Sn", "3b", 0, 0, 0.5]], "relaxed_in": "r²SCAN", "starting_structure": "a calculated one from the Alexandria database"}, "values": {"unscreened_plasma_energy_of_free_electrons_eV": 3.57, "least_unscreened_plasma_energy_over_polarisations_eV": 3.5, "polarisation_of_plasmon_and_onset": "none, as they are those of the mean ε", "lowest_plasmon_eV": 12.23, "interband_onset_eV": null, "reflectance_percent": {"450 nm": 38, "550 nm": 40, "633 nm": 43, "650 nm": 45}, "permittivity_at_633_nm": {"ε1": 0.1, "ε2": 11}, "interband_ε2": {"0.5 eV": 83, "0.75 eV": 61, "1 eV": 29, "1.25 eV": 20, "1.5 eV": 13, "2 eV": 11, "3 eV": 11, "5 eV": 12}, "colour_CIELAB": {"L*": 70, "a*": 2, "b*": 3, "C*": 4}, "sunlight_absorbed_by_an_opaque_piece_percent": 45, "daylight_through_a_10_nm_film_percent": 39, "width_of_hyperbolic_range_eV": 0.0, "absorption_of_a_small_sphere_in_water_um2_per_um3": {"400 to 700 nm": 18, "700 to 1350 nm": 7.9}, "mean_interband_ε2_from_800_to_2500_nm": 38}, "ground_state": {"method": "r²SCAN", "program": "dft", "energy_above_hull_meV_per_atom": 49, "magnetic_order": "ferromagnetic", "kind_of_order_is_decided_in_this_method": false}, "notes_on_the_results": {"notes": ["The free electrons' plasma energy is 3.57 eV (3.5 across c and 3.7 along c). The mean ε₁ first rises through zero at 1.95 eV, but with an ε₂ of 11 that is too damped to count as a plasmon. The lowest zero that is sharp, or has little loss, is the plasmon at 12.23 eV.", "Up to 8 eV, the mean ε₂ of the transitions between bands has a local peak of 13 at 4.8 eV. It is already over 1 at 0.3 eV, the lowest energy that is looked at, so no onset is given. A clear window, in which it stays under 1 just above the plasmon, is looked for only where the plasmon lies under 5 eV.", "The absorption of a small sphere of it in water has no strong, clear peak between 0.5 and 5 eV, but rises to 44 μm² per μm³ by 5 eV. The sphere's plasmon needs ε₁ near −3.5 and a small ε₂.", "The remaining notes are on the crystal's structure and ground state.", "The magnetic order is undecided, since the lowest states are too close to rank with confidence. DFT often gives a metal weak moments that the real one lacks, so this one's may not be real."]}, "run_times": {"this_property": ["r²SCAN single point with independent-particle optics (8 atoms, 784 k-points, 139 bands, k·p interpolation between the k-points, spin-polarised): 66 s on 16 vCPUs (AMD EPYC)."]}}